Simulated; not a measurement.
{"formula": "Ba2SrUO6", "space_group": "Fm-3m", "property": "orbital make-up of the electronic states", "method": {"name": "r²SCAN, with Löwdin's projections of the states", "program": "our DFT code", "known_error": "In our tests on 61 crystals, our DFT code and VASP agreed within 0.05 eV on a centre and 1 point on a share nine times in ten, but another choice of orbitals often changes a share by 10 to 60% of itself, and typically moves a centre by 0.1 eV, or by 0.3 for an early metal's d and 0.7 for a metal's p."}, "notes": ["Our DFT code projects the states on free atoms' orbitals, made orthogonal by Löwdin's method, and our own script averages over energy, so counts and shares are approximate.", "A shell's centre is the mean energy of the middle 80% of its filled states, over all its element's atoms, and its marks are the means around their 10% and 90% points. Its count includes its share of the bonds, so a formally empty shell has one too.", "What a shell has below the lowest energy that is counted, as in the 2s bands of N, O and F, is left out, so its count can be short.", "Energies are from the valence-band top, and states are counted down to −12 eV, or −17 for Ba 5p. A shell may have gaps between its marks, so its centre is a mean and needn't be a level. Weight in a distant band can pull a mark far out, and the centre too.", "In reality the 5f states of U are much changed by spin–orbit coupling and by correlation, which are left out, so their figures are only a rough guide.", "The shares of the highest filled and the lowest empty state are means over any states that are degenerate with them. Those within 0.3 eV can differ, since a flatter band nearby can outweigh that state.", "The rest of the states lies in shells that aren't named, such as most elements' outer s, or in no orbital, as between the atoms. Most metals' empty p shells aren't projected on, so their neighbours' counts and shares take in part of that weight.", "The empty d shells of Ba and Sr are projected on for the shares, and not for the counts.", "The d shells of Ba, Sr and U are wide enough to take in part of the neighbours' states, so their weight in the filled states can be too high.", "These states are calculated without spin–orbit coupling, which would split Ba 5p.", "The remaining notes are on the crystal's structure and ground state.", "A real form can lie above another if it is made at high pressure or temperature. DFT can also misrank two forms, as r²SCAN puts rutile above anatase, and hcp Co above bcc.", "Where empty 5f levels set the gap, that in r²SCAN can be far narrower than a hybrid functional's, and we haven't tested it against measurement.", "With spin–orbit coupling a gap in r²SCAN is usually too narrow, so it needn't be nearer the real one than the gap without."], "caution": "The crystal's structure or ground state is in some doubt; see the notes after the results.", "structure": {"cell": {"a": 8.913}, "sites": [["Ba", "8c", 0.25, 0.25, 0.25], ["Sr", "4a", 0, 0, 0], ["U", "4b", 0.5, 0.5, 0.5], ["O", "24e", 0.2674, 0, 0]], "relaxed_in": "r²SCAN", "starting_structure": "a calculated one from the Materials Project"}, "values": {"filled_shells": {"Ba 5p": {"electrons_per_atom": 5.9, "centre_eV": -11.84, "lower_mark_eV": -12.0, "upper_mark_eV": -11.8}, "U 6d": {"electrons_per_atom": 1.8, "centre_eV": -2.94, "lower_mark_eV": -4.2, "upper_mark_eV": -2.6}, "U 5f": {"electrons_per_atom": 2.5, "centre_eV": -1.66, "lower_mark_eV": -2.2, "upper_mark_eV": -0.2}, "O 2p": {"electrons_per_atom": 4.9, "centre_eV": -1.72, "lower_mark_eV": -3.0, "upper_mark_eV": -0.3}}, "shares_within_0.3_eV_of_the_valence_band_top_percent": {"O 2p": 78, "U 5f": 10, "Ba 5d": 1, "Sr 4d": 1, "the rest": 9}, "shares_within_0.3_eV_of_the_conduction_band_bottom_percent": {"U 5f": 98, "Ba 5d": 1}, "shares_of_the_highest_filled_state_percent": {"O 2p": 75, "U 5f": 14, "the rest": 11}, "shares_of_the_lowest_empty_state_percent": {"U 5f": 98, "Ba 5d": 1, "the rest": 1}}, "ground_state": {"method": "r²SCAN", "program": "our DFT code", "energy_above_hull_meV_per_atom": 74, "magnetic_order": "none"}, "notes_on_the_results": {"notes": ["The highest energy at which Ba 5p holds most of the states is −11.72 eV, and the next band begins 8.15 eV above that.", "The remaining notes are on the crystal's structure and ground state.", "The crystal lies 74 meV per atom above another structure of this formula, one from the Materials Project in space group P2_1/c."]}, "run_times": {"this_property": ["Our DFT code, r²SCAN single point with density of states, 2 runs (10 atoms, 5×5×5 k-mesh, 11×11×11 k-mesh for the density of states): 7 to 10 s each on 16 vCPUs (AMD EPYC).", "Of these, the runs added for the analysis of the shells (methods run: r²SCAN) used 1.9 vCPU-minutes.", "Of these, the runs added for the analysis of the band edges (methods run: r²SCAN) used 2.7 vCPU-minutes.", "A calculation may also rest on runs that weren't added for it."]}}